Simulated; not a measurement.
{"formula": "Si", "crystal": "Si", "space_group": "Fd-3m", "property": "how much a point defect lowers the lattice thermal conductivity", "of": {"defect": "Ca on Si's site", "site": "8a (0.125, 0.125, 0.125)", "charge": 0, "unpaired_electrons": 0, "masses_amu": {"Ca": 40.1, "Si": 28.1}, "1e20_per_cm3_as_percent_of_the_atoms": 0.2}, "method": {"programs": "VASP 6.6.1, with our own scripts for the relaxations and force constants", "steps": ["The defect's spin and starting structure were taken from a separate search of ours in VASP, among several structures. By that search's energies in r²SCAN, set against HSE06's band edges, this is its stable charge for Fermi levels from 0.53 to 0.68 eV above the valence-band top, in a gap of 1.14 eV.", "The aim was to relax it in r²SCAN in supercells of 64 and 216 sites, and in HSE06 and PBEsol in 64, and to take its force constants from moving the nearby atoms by ±0.02 Å, for its scattering of phonons. The runs have a cutoff of 420 eV and one k-point, away from Γ, but for r²SCAN's relaxation in the small supercell, which has 4 symmetric ones."], "sites_in_the_supercells": {"small": 64, "large": 216}}, "no_result": "Relaxed in r²SCAN, in the small supercell with 4 symmetric k-points, its highest filled level reaches the lowest empty one of that spin. Its vibrations would then mix those levels, which force constants don't describe.", "structure": {"host": {"cell_in_Å": {"r²SCAN": {"a": 5.44}, "HSE06": {"a": 5.432}, "PBEsol": {"a": 5.436}}, "sites_in_r²SCAN": [["Si", "8a", 0.125, 0.125, 0.125]], "origin_choice": 2, "starting_structure": "a measured one from the Crystallography Open Database"}}, "run_times": ["r²SCAN relaxation in VASP (64 atoms): 687 s on 32 vCPUs (AMD EPYC)."]}